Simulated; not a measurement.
{"material": "amorphous Hf₀.₈Sr₀.₂O₁.₅₄N₀.₁₇ on GaN", "family": "amorphous insulators on GaN and silicon carbide", "design": {"channel": "GaN", "host": "Hf", "guest": "Sr", "share": 0.2, "nitrogen": 0.1}, "what": "one cell of amorphous Hf₀.₈Sr₀.₂O₁.₅₄N₀.₁₇", "formula": "Hf28Sr7N6O54", "method": "Quenched from the melt with the learned potential PET-MAD, which also gave the vibrations, and relaxed with its cell in r²SCAN (our DFT code). The gap with vibrations is from one snapshot, so its difference from the gap at rest is noisy. A gap is at Γ. It passes over one filled level for every 20 anions, and up to as many empty ones that are spread over fewer than ten atoms. The optical permittivity is from r²SCAN in VASP.", "check_against_measurements": {"summary": "Barriers for holes were compared with 18 photoemission values from three groups, mostly of simple oxides on GaN. A change of insulator within one group's values was 0.63 eV off, against 1.03 eV for predicting no change, but among the metal oxides alone it was hardly better than predicting no change. Barriers for electrons failed the same check (1.6 eV off, no better than no change), and oxynitrides, the interface's own dipole and the other properties are unchecked.", "properties": {"barrier for holes": {"bar": "missed, with an error in a change of 0.63 eV, where 0.5 was allowed and predicting no change gives 1.03", "least_change_taken_as_resolved": "0.65 eV"}}, "failed": {"barrier for electrons": "an error in a change of 1.63 eV, against a bar of 0.50 and 1.60 for predicting no change"}}, "known_limit": "Against 12 measured cases on GaN and SiC, ten of this method's conduction edges were within about 0.8 eV, as often high as low. MgO's was about 3 eV too low, and that of an oxide of Al and Ti 1.5 eV too high. So a change in the barrier for electrons between insulators was no better than predicting none.", "caveats": ["By our own rule, a cell is partly crystallised if its cations' strongest Bragg peak is over half a perfect crystal's. Glassy ones have 0.15 to 0.4 of it, and some lie between.", "The hybrid's gaps of these glasses can miss those of real films by about 2 eV either way. Silica's is 9.9 eV against a measured 8.9 (Afanas'ev and Stesmans, 2000), and MgO's barriers on GaN are 2.3 eV for holes and 0.1 for electrons, against a measured 1.2 and 2.8 (Supardan and colleagues, 2019)."], "quench_ps": 13.8, "partly_crystallised": false, "density_g_cm3": 7.994, "optical_permittivity_zz": 4.032, "gap_ev": {"r2scan": 3.914, "hse06": 4.783, "dielectric_dependent_pbe0": 5.505, "dielectric_dependent_pbe0_with_vibrations": 5.269}, "cations": {"Hf": {"anions_around": 6.0, "median_bond_angstrom": 2.11}, "Sr": {"anions_around": 6.714, "median_bond_angstrom": 2.614}}, "largest_force_left_ev_angstrom": 0.03, "structure_from_learned_potential": {"lattice_angstrom": [[11.084, 0.0, 0.0], [0.0, 11.084, 0.0], [0.0, 0.0, 11.084]], "sites_fractional": [["O", 0.3387, 0.8338, 0.9908], ["Hf", 0.8385, 0.1265, 0.7704], ["Sr", 0.2987, 0.7485, 0.6521], ["O", 0.6769, 0.1048, 0.1599], ["Hf", 0.9359, 0.661, 0.092], ["O", 0.6502, 0.8412, 0.4704], ["O", 0.4229, 0.5009, 0.7262], ["O", 0.9978, 0.139, 0.8673], ["Hf", 0.506, 0.8579, 0.8701], ["O", 0.534, 0.0454, 0.5256], ["Hf", 0.9849, 0.2007, 0.0494], ["Hf", 0.6291, 0.6945, 0.078], ["Hf", 0.9686, 0.9461, 0.2769], ["O", 0.0289, 0.3654, 0.9451], ["O", 0.1661, 0.1507, 0.0525], ["Hf", 0.3024, 0.6685, 0.0869], ["O", 0.3536, 0.1007, 0.2016], ["Hf", 0.1197, 0.4313, 0.2352], ["Sr", 0.8134, 0.7119, 0.4033], ["O", 0.9698, 0.5033, 0.1689], ["O", 0.987, 0.3955, 0.6091], ["O", 0.7595, 0.5627, 0.0826], ["N", 0.0222, 0.0963, 0.3963], ["O", 0.6197, 0.699, 0.263], ["Hf", 0.6587, 0.0372, 0.3265], ["N", 0.5616, 0.6862, 0.8855], ["Sr", 0.2077, 0.0055, 0.8619], ["Hf", 0.1749, 0.1356, 0.271], ["Hf", 0.3351, 0.2277, 0.0533], ["O", 0.1757, 0.9797, 0.6197], ["O", 0.4582, 0.6568, 0.5004], ["O", 0.9735, 0.8619, 0.4479], ["O", 0.4433, 0.2319, 0.6261], ["Hf", 0.4992, 0.7835, 0.3724], ["Hf", 0.0405, 0.3016, 0.774], ["O", 0.8632, 0.9604, 0.6748], ["Hf", 0.1404, 0.4862, 0.5583], ["O", 0.9272, 0.5849, 0.9046], ["N", 0.5804, 0.8868, 0.043], ["Hf", 0.6219, 0.2257, 0.5396], ["O", 0.2206, 0.5812, 0.2253], ["O", 0.7851, 0.9206, 0.2595], ["O", 0.1465, 0.9592, 0.2348], ["O", 0.4084, 0.0733, 0.9776], ["Sr", 0.1819, 0.7682, 0.3478], ["Hf", 0.7567, 0.9653, 0.0707], ["O", 0.8192, 0.2923, 0.0575], ["O", 0.2963, 0.1517, 0.4201], ["N", 0.7904, 0.3283, 0.466], ["O", 0.3911, 0.9371, 0.7324], ["O", 0.645, 0.8826, 0.7578], ["Hf", 0.4831, 0.5219, 0.9023], ["O", 0.1114, 0.6836, 0.0328], ["Hf", 0.1155, 0.5893, 0.8741], ["Hf", 0.3352, 0.3292, 0.7292], ["O", 0.6747, 0.1377, 0.6926], ["O", 0.8107, 0.6072, 0.6092], ["O", 0.1571, 0.6496, 0.52], ["O", 0.1631, 0.4509, 0.7456], ["N", 0.839, 0.3268, 0.7835], ["O", 0.9709, 0.7622, 0.2357], ["O", 0.6178, 0.4025, 0.6124], ["O", 0.2028, 0.2122, 0.7538], ["Hf", 0.3526, 0.0317, 0.5618], ["Hf", 0.4126, 0.2673, 0.3078], ["O", 0.3944, 0.3269, 0.9029], ["Hf", 0.4704, 0.4878, 0.5417], ["Hf", 0.6775, 0.9616, 0.6025], ["Hf", 0.7992, 0.4331, 0.6248], ["N", 0.2596, 0.3135, 0.2121], ["Hf", 0.9578, 0.2628, 0.4614], ["O", 0.5138, 0.9459, 0.2869], ["O", 0.5828, 0.2032, 0.3605], ["O", 0.7588, 0.0802, 0.4771], ["Hf", 0.8218, 0.4302, 0.9456], ["O", 0.3015, 0.4125, 0.5487], ["O", 0.0785, 0.3999, 0.4071], ["Sr", 0.819, 0.7456, 0.7864], ["O", 0.8061, 0.7868, 0.0277], ["O", 0.3548, 0.8779, 0.4717], ["O", 0.9321, 0.0345, 0.111], ["O", 0.4913, 0.2873, 0.1408], ["O", 0.9701, 0.1719, 0.6273], ["O", 0.6393, 0.4275, 0.9166], ["Hf", 0.0115, 0.9984, 0.5575], ["O", 0.4722, 0.5865, 0.0833], ["O", 0.371, 0.783, 0.2224], ["Hf", 0.4189, 0.9444, 0.1243], ["O", 0.4906, 0.4136, 0.3811], ["O", 0.0265, 0.2574, 0.2203], ["Sr", 0.6897, 0.3638, 0.2325], ["O", 0.7645, 0.0606, 0.9182], ["O", 0.2935, 0.5698, 0.9307], ["Sr", 0.6033, 0.2089, 0.9548], ["O", 0.1159, 0.7233, 0.7722]]}, "structure_after_r2scan": {"lattice_angstrom": [[11.116, 0.098, 0.006], [0.098, 11.176, 0.145], [0.006, 0.145, 10.97]], "sites_fractional": [["O", 0.3369, 0.8343, 0.9961], ["Hf", 0.8411, 0.1276, 0.7678], ["Sr", 0.3197, 0.7266, 0.659], ["O", 0.6712, 0.0999, 0.153], ["Hf", 0.9392, 0.6655, 0.0881], ["O", 0.6442, 0.8438, 0.4799], ["O", 0.4217, 0.5089, 0.7254], ["O", 0.9992, 0.1365, 0.8687], ["Hf", 0.5006, 0.8641, 0.8737], ["O", 0.5208, 0.0557, 0.5442], ["Hf", 0.9825, 0.1973, 0.0519], ["Hf", 0.6287, 0.694, 0.0796], ["Hf", 0.9684, 0.9413, 0.2783], ["O", 0.0273, 0.3564, 0.9469], ["O", 0.1633, 0.1463, 0.0592], ["Hf", 0.3053, 0.6677, 0.0893], ["O", 0.3539, 0.0977, 0.2023], ["Hf", 0.1197, 0.4293, 0.2246], ["Sr", 0.8129, 0.7153, 0.4089], ["O", 0.9764, 0.4964, 0.1368], ["O", 0.9907, 0.3866, 0.6042], ["O", 0.7643, 0.5669, 0.083], ["N", 0.0163, 0.0908, 0.3926], ["O", 0.6256, 0.6954, 0.2675], ["Hf", 0.656, 0.0359, 0.3221], ["N", 0.5585, 0.6912, 0.8829], ["Sr", 0.1985, 0.9881, 0.8586], ["Hf", 0.1725, 0.1294, 0.2699], ["Hf", 0.3341, 0.2211, 0.0488], ["O", 0.1692, 0.9844, 0.6195], ["O", 0.4629, 0.6468, 0.4964], ["O", 0.9716, 0.8591, 0.4512], ["O", 0.4579, 0.2746, 0.6206], ["Hf", 0.5027, 0.7778, 0.3743], ["Hf", 0.043, 0.2989, 0.7744], ["O", 0.8577, 0.9617, 0.6772], ["Hf", 0.1353, 0.4891, 0.5545], ["O", 0.9349, 0.5908, 0.898], ["N", 0.5799, 0.8818, 0.0495], ["Hf", 0.6262, 0.2337, 0.5345], ["O", 0.2198, 0.5781, 0.2256], ["O", 0.7842, 0.9172, 0.2608], ["O", 0.1467, 0.9535, 0.2375], ["O", 0.4102, 0.0678, 0.9757], ["Sr", 0.1821, 0.7606, 0.3516], ["Hf", 0.7559, 0.9625, 0.0687], ["O", 0.8192, 0.2929, 0.0649], ["O", 0.292, 0.1462, 0.4203], ["N", 0.7933, 0.3259, 0.4608], ["O", 0.3826, 0.9269, 0.7325], ["O", 0.6405, 0.8967, 0.7681], ["Hf", 0.4871, 0.5242, 0.9021], ["O", 0.1144, 0.6907, 0.0324], ["Hf", 0.1214, 0.6024, 0.8716], ["Hf", 0.333, 0.3385, 0.7304], ["O", 0.6779, 0.1479, 0.6913], ["O", 0.8217, 0.604, 0.6119], ["O", 0.1557, 0.6535, 0.5336], ["O", 0.159, 0.4566, 0.7464], ["N", 0.8424, 0.3292, 0.7874], ["O", 0.9708, 0.7547, 0.2385], ["O", 0.6295, 0.4147, 0.6007], ["O", 0.2088, 0.2151, 0.7558], ["Hf", 0.3428, 0.0144, 0.5577], ["Hf", 0.4083, 0.2627, 0.3066], ["O", 0.3984, 0.3288, 0.9026], ["Hf", 0.4703, 0.4764, 0.5384], ["Hf", 0.6695, 0.9693, 0.6058], ["Hf", 0.8066, 0.4318, 0.6245], ["N", 0.2568, 0.3087, 0.207], ["Hf", 0.9616, 0.2658, 0.4496], ["O", 0.5117, 0.944, 0.2925], ["O", 0.5794, 0.1993, 0.3578], ["O", 0.7499, 0.0788, 0.4747], ["Hf", 0.835, 0.4335, 0.9543], ["O", 0.2949, 0.4186, 0.5455], ["O", 0.0709, 0.416, 0.3978], ["Sr", 0.7996, 0.7413, 0.7864], ["O", 0.8074, 0.7881, 0.0216], ["O", 0.3524, 0.8654, 0.4733], ["O", 0.93, 0.0323, 0.1125], ["O", 0.4864, 0.2822, 0.1373], ["O", 0.9696, 0.1696, 0.6236], ["O", 0.6461, 0.4356, 0.9221], ["Hf", 0.005, 0.9965, 0.5577], ["O", 0.4771, 0.5853, 0.0858], ["O", 0.3745, 0.7768, 0.2274], ["Hf", 0.4173, 0.9419, 0.129], ["O", 0.4888, 0.4077, 0.3748], ["O", 0.0245, 0.2574, 0.2272], ["Sr", 0.6754, 0.3764, 0.2294], ["O", 0.7665, 0.0642, 0.9188], ["O", 0.2962, 0.5697, 0.9341], ["Sr", 0.6095, 0.2169, 0.9527], ["O", 0.1385, 0.7441, 0.7819]]}, "run_times": ["r²SCAN and HSE06 on the channel's crystal in our DFT code (4 atoms): 11 s on 16 vCPUs (Intel Xeon).", "melt, quench and vibrations of the glass with PET-MAD, 6 runs (95 atoms): 1,537 to 1,838 s each on 4 vCPUs (AMD EPYC).", "r²SCAN relaxation of the glass in our DFT code, 6 runs (95 atoms): 210 to 334 s each on 16 vCPUs (AMD EPYC).", "levels of the glass in our DFT code, once with HSE06 and twice with dielectric-dependent PBE0, 6 runs (95 atoms): 499 to 830 s each on 16 vCPUs (AMD EPYC, Intel Xeon).", "melt and quench of the insulator on the channel with PET-MAD, 10 runs (285 atoms): 581 to 1,818 s each on 16 vCPUs (AMD EPYC, Intel Xeon).", "r²SCAN relaxation of the stack in our DFT code, 10 runs (375 atoms): 458 to 1,048 s each on 16 vCPUs (AMD EPYC)."]}